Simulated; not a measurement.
{"formula": "BaLa2P", "space_group": "R3m", "property": "Bader charges", "method": {"name": "r²SCAN+rVV10, with Bader's analysis of the density", "program": "our DFT code", "known_error": "In our tests on over 100 crystals, our DFT code's and VASP's mean charges of an element differed by 0.01 e in the median, and by about 0.3 e at most, in perchlorates, where our DFT code's match a calculation with all the electrons."}, "notes": ["A Bader charge is not an oxidation state: in a salt it's usually smaller, and in an alloy it also counts how the atoms share the space.", "Our own script averages the atoms' charges, and gives any maximum of the density on a bond between two like atoms of a non-metal or metalloid to those atoms.", "Electrons between the atoms, as in an electride, count as an atom's unless the density has a maximum there."], "caution": "The crystal's structure or ground state is in some doubt; see the notes after the results.", "values": {"mean_charges_e": {"Ba": 0.15, "La": 0.92, "P": -1.98}, "mean_basin_volumes_Å3": {"Ba": 51.7, "La": 37.2, "P": 33.1}}, "structure": {"cell": {"a": 4.208, "c": 31.163}, "sites": [["Ba", "3a", 0, 0, 0], ["La", "3a", 0, 0, 0.2185], ["La", "3a", 0, 0, 0.4476], ["P", "3a", 0, 0, 0.8336]], "relaxed_in": "r²SCAN+rVV10", "starting_structure": "a calculated one from the Alexandria database"}, "ground_state": {"method": "r²SCAN+rVV10", "program": "our DFT code", "energy_above_hull_meV_per_atom": 85, "magnetic_order": "antiferromagnetic"}, "notes_on_the_results": {"notes": ["The remaining notes are on the crystal's structure and ground state.", "Only some starts reach its moments, and DFT often gives such a metal moments that the real one lacks, so this one's may not be real."]}, "run_times": {"this_property": ["Our DFT code, r²SCAN+rVV10 single point with Bader charges, 2 runs (8 atoms, 968 k-points, spin-polarised): 5.3 to 14 min each on 16 vCPUs (Intel Xeon)."]}}